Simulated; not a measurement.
{"formula": "CaO", "space_group": "Fm-3m", "property": "the gap and the moments in a hybrid functional", "method": {"name": "a hybrid functional, starting from the crystal as relaxed in r²SCAN", "program": "dft", "settings": {"hybrid": "PBE0"}, "run_in": "PBE0", "as_run": ["The DFT code calculated the crystal as relaxed in r²SCAN, with no atom moved, in PBE0, which has 25% exact exchange at every range, with the rest of exchange and correlation from PBE."], "in_general": "Bands and any moments are made self-consistent in the hybrid from the ground state's magnetic order, with atoms held and without spin–orbit coupling. The less a crystal screens, the more exact exchange it needs. In our tests against 125 nonmagnetic solids' measured gaps, HSE06 was mostly nearer where PBE0 gave under 5 eV, which averaged 0.5 too wide. PBE0 was nearer above. Beyond 6.5 eV both fell short. The DFT code gives the levels and the moments, and our own scripts find the band edges among them."}, "notes": ["The DFT code calculated the crystal as relaxed in r²SCAN, with no atom moved, in PBE0, which has 25% exact exchange at every range, with the rest of exchange and correlation from PBE."], "structure": {"cell": {"a": 4.795}, "sites": [["Ca", "4a", 0, 0, 0], ["O", "4b", 0.5, 0.5, 0.5]], "relaxed_in": "r²SCAN", "starting_structure": "a measured one from the Crystallography Open Database"}, "values": {"band_gap_by_PBE0_in_eV": 6.05}, "notes_on_the_results": {"notes": ["Band gap (PBE0): 6.05 eV, indirect, from Γ to X. The least direct gap is 6.48 eV, at X. r²SCAN's own gap is 4.20 eV, and its least direct gap is 4.57 eV."]}, "run_times": {"this_calculation": ["PBE0 single point (2 atoms, 6×6×6 k-mesh): 2 s on 16 vCPUs (Intel Xeon)."]}}